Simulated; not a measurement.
{"formula": "Sn4AsSe3", "space_group": "I4/mmm", "property": "Mössbauer parameters", "of": {"nucleus": "119Sn"}, "method": {"name": "r²SCAN+rVV10", "program": "dft", "known_error": "In our tests its isomer shifts missed 27 measured ones by 0.12 mm/s on average, and its splittings were typically a quarter off, and too large for tin(II)."}, "notes": ["The parameters are for atoms at rest. Velocities are for the γ ray of 23.87 keV. The splitting has the sign of eQVzz, for the excited level's tabulated quadrupole moment Q of −132 mb (Stone, IAEA, INDC(NDS)-0833, 2021). A site's number counts its element's sites in the structure's order.", "The isomer shift is against CaSnO₃ or SnO₂, from the density at the nucleus by a straight line that is fitted to the measured shifts of 27 sites. How well it ranks similar crystals hasn't been tested.", "Spin–orbit coupling is left out, which can move the gradients at and beside Sn. In our tests it moved some heavy elements' by next to nothing, and Bi's in Bi₂Se₃ by over half."], "values": {"sites": {"Sn1": {"isomer_shift_mm_per_s": 3.23, "quadrupole_splitting_mm_per_s": 1.1, "Vzz_1e21_V_per_m2": -13.1, "asymmetry": 0.24, "Vzz_axis": "at right angles to c (towards a neighbouring As)"}, "Sn2": {"isomer_shift_mm_per_s": 3.46, "quadrupole_splitting_mm_per_s": 0.52, "Vzz_1e21_V_per_m2": -6.32, "asymmetry": 0, "Vzz_axis": "along c (along its bonds to As and Se)"}}, "mean_isomer_shift_mm_per_s": 3.35}, "structure": {"cell": {"a": 5.886, "c": 11.925}, "sites": [["Sn", "4c", 0, 0.5, 0], ["Sn", "4e", 0, 0, 0.2415], ["As", "2a", 0, 0, 0], ["Se", "2b", 0, 0, 0.5], ["Se", "4d", 0, 0.5, 0.25]], "relaxed_in": "r²SCAN+rVV10", "starting_structure": "a calculated one from the Alexandria database"}, "ground_state": {"method": "r²SCAN+rVV10", "program": "dft", "energy_above_hull_meV_per_atom": 57, "magnetic_order": "none"}, "notes_on_the_results": {"notes": ["By Löwdin's projections, Sn1's valence shell holds 1.77 s and 1.88 p electrons, of which the p orbital along the axis of Vzz holds 0.71 electrons, and the two across it 0.58 each on average; Sn2's valence shell holds 1.82 s and 1.84 p electrons, of which the p orbital along the axis of Vzz holds 0.66 electrons, and the two across it 0.59 each on average. These counts move charge from anions to cations, so they compare only between sites with like neighbours, and to about 0.03 electron. In our tests an imbalance of under 0.2 electron followed the gradient poorly. In a few test crystals an s electron was worth about +3.6 mm/s of shift, and a p electron −0.4."]}, "run_times": {"this_property": ["r²SCAN+rVV10 single point with electric field gradients, 2 runs (8 atoms): 9 s (972 k-points) and 15 s (2,025 k-points) on 16 vCPUs (AMD EPYC).", "r²SCAN+rVV10 single point (8 atoms, 432 k-points): 24 s on 4 vCPUs (AMD EPYC).", "Together these used 8.0 vCPU-minutes."]}}